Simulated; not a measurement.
{"formula": "Sr2RuIrO6", "space_group": "R-3", "property": "relaxed structure and formation energy", "method": {"name": "r²SCAN", "program": "our DFT code", "known_error": "On oxides and halides in our tests, it missed measured formation enthalpies by 0.07 eV per atom and volumes by 1% on average. Its competing phases and elements may have used one too. Put on one zero, their energies agreed within 0.13 meV per atom in nine of ten, but about one magnetic run in fifty ended in another state."}, "notes": ["A learned potential took the relaxation's first steps, and DFT finished it. No distortion of lower symmetry was looked for, except any that an order of spins or orbitals brings, so the crystal may be unstable against one.", "The values with spin–orbit coupling rest on a further run, with no atom moved and the spins started along c. All the others leave it out. In our tests on six compounds, our DFT code and VASP differed by 0.01 eV per atom on average in the coupling's effect on the formation energy.", "The hull is built from a list of measured and predicted phases of these elements, in the same method. Most of those were relaxed by a learned potential and then loosely by DFT, which in a few left the potential's cell as it was.", "In our tests the cohesive energies of 22 transition metals missed by 0.4 eV per atom on average, and a compound carries its elements' errors in proportion.", "Through its 9 O, Sr shares faces with 1 Ru and 1 Ir, edges with 6 Sr, 3 Ru and 3 Ir, and corners with 6 Sr. Through its 6 O, Ru shares faces with 2 Sr, edges with 6 Sr, and corners with 6 Ir. Through its 6 O, Ir shares faces with 2 Sr, edges with 6 Sr, and corners with 6 Ru.", "The formation energy is relative to fcc Sr (ferromagnetic in r²SCAN, unlike the real metal; the moments lower that metal by about 8 meV per Sr atom), hcp Ru, fcc Ir and O₂ molecules.", "Our list of phases has no other structure of this formula, so none was compared.", "The magnetic orders were compared without spin–orbit coupling, which is strong on Ru and Ir, and can change which is lowest.", "r²SCAN can choose the wrong magnetic order, or give one to a crystal that really has none."], "caution": "Some of these results are doubtful; see the notes after them.", "values": {"formation_energy_eV_per_atom": -1.927, "energy_above_hull_meV_per_atom": 26, "cohesive_energy_eV_per_atom": 5.33, "band_gap_eV": 0.1, "gap_is_direct": false, "least_direct_gap_eV": 0.28, "density_g_per_cm3": 7.68, "volume_Å3_per_atom": 12.21, "magnetic_order": "ferromagnetic", "kind_of_order_is_decided_in_this_method": true, "net_moment_μB_per_formula_unit": 3.0, "formation_energy_with_spin_orbit_eV_per_atom": -1.94, "band_gap_with_spin_orbit_eV": 0.0, "dimensions_of_bonding": 3, "is_polar": false, "nearest_neighbours_Å": {"Ru–O": 1.98, "Ir–O": 2.03, "Sr–O": 2.46}, "neighbours": {"Sr": "9 O (3 at 2.46, 3 at 2.77 and 3 at 2.78 Å) [3 more O at 3.18 Å]", "Ru": "6 O at 1.98 Å [RuO₆ octahedron]", "Ir": "6 O at 2.03 Å [IrO₆ octahedron]", "O": "1 Ru at 1.98 Å, 1 Ir at 2.03 Å (Ru–O–Ir 159°) and 3 Sr (1 at 2.46, 1 at 2.77 and 1 at 2.78 Å)"}, "shortest_distances_of_other_pairs_Å": {"Sr–Ir": 3.32, "Sr–Ru": 3.33, "Sr–Sr": 3.93, "Ru–Ir": 3.94}, "lowest_mixture_of_other_formulas": [{"formula": "Sr4Ru2O9", "space_group": "P321", "share_of_atoms": 0.75, "formation_energy_eV_per_atom": -2.319, "structure_is_from": "the Materials Project"}, {"formula": "IrO2", "space_group": "P4_2/mnm", "share_of_atoms": 0.225, "formation_energy_eV_per_atom": -0.949, "structure_is_from": "the Materials Project"}, {"formula": "Ir", "share_of_atoms": 0.025}], "energy_above_that_mixture_meV_per_atom": 26}, "structure": {"cell": {"a": 5.638, "c": 13.304}, "sites": [["Sr", "6c", 0, 0, 0.2506], ["Ru", "3a", 0, 0, 0], ["Ir", "3b", 0, 0, 0.5], ["O", "18f", 0.0054, 0.4385, 0.7496]], "relaxed_in": "r²SCAN", "before_relaxation": {"source": "a calculated one from the Alexandria database", "space_group": "R-3", "cell": {"a": 5.708, "c": 13.439}, "sites": [["Sr", "6c", 0, 0, 0.2505], ["Ru", "3a", 0, 0, 0], ["Ir", "3b", 0, 0, 0.5], ["O", "18f", 0.0023, 0.4318, 0.7499]]}}, "notes_on_the_results": {"notes": ["The band gap is indirect, from a point near k = (0.1, 0.3, 1.41) to a point near k = (0.03, 0.28, 0.57). Both edges of the gap belong to the minority spin. The least direct gap within one spin lies at the zone-boundary point k = (0.5, 0, 0.5). Here k is in the reciprocal axes of the conventional cell.", "With spin–orbit coupling any gap is at most 0.02 eV.", "Without a U, the gap in r²SCAN of a compound with moments on an open d shell can be several times too narrow."]}, "run_times": {"relaxation_and_ground_state": ["The learned potential PET-MAD, first guess at the structure, which DFT may not use (10 atoms): 11 s on 4 vCPUs (AMD EPYC).", "Our DFT code, r²SCAN single point, 6 runs (10 atoms): from 7 s (162 k-points, light settings) to 19 s (7×7×7 k-mesh, spin-polarised) on 4 vCPUs (AMD EPYC), summing to 71 s.", "Our DFT code, r²SCAN single point, 8 runs (spin-polarised): from 7 s (20 atoms, 81 k-points, light settings) to 83 s (40 atoms, 128 k-points) on 16 vCPUs (AMD EPYC), summing to 3.5 min.", "Our DFT code, r²SCAN relaxation (10 atoms, 162 k-points, spin-polarised, 5 steps): 11 s on 16 vCPUs (AMD EPYC).", "Our DFT code, r²SCAN single point (10 atoms, 162 k-points, spin-polarised, light settings): 17 s on 4 vCPUs (AMD EPYC).", "Our DFT code, r²SCAN single point with band energies, 3 runs (10 atoms, 8×8×8 k-mesh, spin-polarised): from 9 s (bands at 15 k-points) to 22 s (bands at 173 k-points) on 16 vCPUs (AMD EPYC), summing to 44 s.", "Our DFT code, r²SCAN single point with band energies (10 atoms, 98 k-points, bands at 14 k-points, spin-polarised): 12 s on 4 vCPUs (AMD EPYC).", "Our DFT code, r²SCAN+SOC single point with band energies (10 atoms, 98 k-points, bands at 14 k-points): 24 s on 16 vCPUs (AMD EPYC).", "Together these used 84 vCPU-minutes."]}}